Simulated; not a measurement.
{"formula": "Sr3WO6", "space_group": "R-3", "property": "point defect", "of": {"defect": "N on O's site", "site": ["O", "18f", 0.0256, 0.1707, 0.9013]}, "method": {"name": "r²SCAN supercell at one k-point, searched from several starting structures in PBEsol, relaxed in VASP, given its energies by single points in our DFT code, corrected for its size, and set against HSE06's band edges", "program": "VASP 6.6.1 for the supercells' structures, with our DFT code for their energies, our DFT code for the band edges and the permittivity, and pydefect 0.10.1 for the correction", "known_error": "Twenty-four acceptors' levels were 0.26 eV from measured ones on average, and mostly too deep; formation energies were 0.5 eV off for Schottky and Frenkel pairs, nearly all in halides, and a like calculation of neutral oxygen vacancies was 0.8 eV off. All those tests but the oxygen vacancies' had VASP's energies for the supercells, and not our DFT code's. The cells weren't relaxed again in our DFT code, which would usually change the energies only slightly. A capture's relaxation and emission peak are more sensitive to that."}, "notes": ["The remaining notes are on the crystal's structure and ground state.", "In a wide-gap oxide of Ti, V, Nb, Ta, Mo or W, the gap in r²SCAN is typically 0 to 15% below the measured edge of absorption, by our tests."], "caution": "Some of these results are doubtful; see the notes after them.", "values": {"host_band_gap_eV": 4.73, "stable_charges": null, "transition_levels": [{"charges": "+3/+2", "above_valence_band_eV": null, "below_conduction_band_eV": null}, {"charges": "+2/0", "above_valence_band_eV": null, "below_conduction_band_eV": null}, {"charges": "0/-1", "above_valence_band_eV": null, "below_conduction_band_eV": null}], "formation_energy_with_fermi_level_at_valence_band_top_eV": {"+3": null, "+2": null, "+1": null, "0": 2.54, "-1": 4.41}, "formation_energy_with_fermi_level_in_mid_gap_eV": 2.04, "growth_for_these_energies": {"favours_the_defect": "most", "chemical_potentials_from_elements_at_0_K_eV": {"N": -1.03, "O": -3.85}, "in_equilibrium_with": ["N₂ gas at 1000 K and 1 bar", "solid SrO from the Materials Project", "solid Sr₂W₂O₃N₃ from our own calculations"]}, "unpaired_electrons": {"+3": null, "+2": null, "0": 1, "-1": 0}, "capture_of_a_carrier": {"charge_before": 0, "captures": "electron", "zero_phonon_line_eV": 2.87, "relaxation_energy_eV": 1.32, "mean_phonon_energy_meV": 54, "huang_rhys_factor": 24.3, "classical_barrier_to_nonradiative_capture_eV": 0.46, "emission_peak_if_radiative_eV": 1.55, "emission_width_at_300_K_eV": 0.71}}, "structure": {"cell": {"a": 9.828, "c": 11.479}, "sites": [["Sr", "18f", 0.0403, 0.2696, 0.2061], ["W", "3a", 0, 0, 0], ["W", "3b", 0, 0, 0.5], ["O", "18f", 0.0256, 0.1707, 0.9013], ["O", "18f", 0.0259, 0.1764, 0.4071]], "relaxed_in": "r²SCAN", "starting_structure": "a calculated one from the Alexandria database"}, "ground_state": {"method": "r²SCAN", "program": "our DFT code", "energy_above_hull_meV_per_atom": 22, "magnetic_order": "none"}, "notes_on_the_results": {"notes": ["Charges from +3 to −1 were calculated, in a supercell of 60 atoms whose images lie 9.8 Å apart. There, at one mean-value k-point, away from Γ, VASP relaxed 20 defect structures with PBEsol, and then, with r²SCAN, the best at each charge that the defect held. A relaxation stops, often at its first step in the second functional, once it is predicted to gain under 4 meV more in the first or 8 meV in the second, and that gain is counted. One that runs out of steps may have up to 50 meV left. The size correction (after Kumagai and Oba) uses a static permittivity of 11.9 to 13.5 by axis. Of two sites it is on the one that is lowest at a charge of −1, by 0.02 eV in PBEsol. Its other charges were started only there, and on another site its levels may differ.", "Aligned by the mean electrostatic potential, HSE06's valence-band top lies 0.72 eV below r²SCAN's, and its conduction-band bottom 0.42 eV above r²SCAN's, whose gap is 3.59 eV with the supercell's settings. These values leave out spin–orbit coupling, which narrows the ground state's gap by 0.06 eV. Unless it is said below, a deep level stays put while those edges move, so its depth changes by that edge's shift.", "The formation energies and levels are from single points in our DFT code with r²SCAN, at the same k-point, on the structures that VASP relaxed: the perfect cell's and the defect's at charges of +3, +2, +1, 0 and −1. The elements' energies are our DFT code's too, as the chemical potentials are. The structures, the spins, the orbitals that decide which states count and the relaxation that follows a capture are VASP's. So are r²SCAN's own gap and band edges above, and the energy by which the perfect crystal traps a carrier, which therefore compares only roughly with the energies here.", "A charge between +2 and 0 may be stable too.", "At a charge of −1, it has 1 W at 1.81 Å and 3 Sr at 2.48 to 2.52 Å, where O had 1 W at 1.93 Å and 3 Sr at 2.49 Å. At a charge of 0, with one unpaired electron and 64% of the atoms' spin on one N, it has 1 W at 1.97 Å and 3 Sr at 2.54 to 2.57 Å, where O had 1 W at 1.93 Å and 3 Sr at 2.49 Å. At a charge of +2, with one unpaired electron and 61% of the atoms' spin on one N, it has 1 O at 1.37 Å and 1 W at 2.06 Å, where O had 1 W at 1.93 Å and 3 Sr at 2.49 Å (of which 3 Sr are now 2.75 to 3.94 Å away), and lies 1.3 Å off the site. At a charge of +3, it has 2 O at 1.45 to 1.49 Å and 1 W at 2.00 Å, where O had 1 W at 1.93 Å and 3 Sr at 2.49 Å (of which 3 Sr are now 2.87 to 3.45 Å away), and lies 1.2 Å off the site.", "At a charge of +1 it or the atoms near it can rearrange, but the best such structure that was found didn't come out stable: it has 1 O at 1.53 Å, 1 W at 1.96 Å and 2 Sr at 2.56 Å, where O had 1 W at 1.93 Å and 3 Sr at 2.49 Å (of which 1 Sr is now 2.72 Å away), and lies 0.3 Å off the site, and one O atom has moved 1.2 Å towards the defect's site.", "At a charge of 0 the defect can capture an electron from the conduction-band bottom, which frees 2.87 eV. The atoms then move, by 3.1 amu^½ Å in mass-weighted distance, and give 1.32 eV to phonons, so the emission peaks at 1.55 eV. Of that relaxation, 0.38 eV is the correction for the cell's size, mostly for the ions' polarisation beyond it. The motion and its forces are only those within the cell. By the forces that set off that motion, the phonons' mean energy is 54 meV, and so the Huang–Rhys factor is 24. That makes the band 0.63 eV wide at half its height in the cold, and 0.71 eV at 300 K. The two states' parabolas cross 0.46 eV up, which is the classical barrier to capture without light. Any error in HSE06's gap passes into these energies. Stiff modes rule the phonons' mean energy, so the Huang–Rhys factor is a lower bound. The electron is taken from its band's edge, though by this method it first traps itself in this crystal, by 0.57 eV, which would lower the zero-phonon line by as much. In our tests in GaN, this method's emission peaks were 0.15 to 0.9 eV too low.", "N₂ and O₂ are taken as no richer than at 1000 K and 1 bar, and all else is at 0 K. With the Fermi level near enough to the valence-band top, or less than 0.33 eV below the conduction-band bottom, its energy is below zero, so it would form until it had pushed the Fermi level back.", "The size correction reaches 1.6 eV, so the energy at a charge of +3 is less sure. By this method, the last hole at a charge of +3 is bound hardly more deeply, if at all, than one that traps itself in the perfect crystal, which gains 0.86 eV with its self-interaction avoided. So it may belong or pass to the host, and that charge may not be stable. Only the nearest neighbours are listed, so longer bonds may be left out. In such a compound of W, HSE06's gap may be too wide as well as too narrow, and the levels' depths err with it. The edges' error also passes into the formation energies of charged states, and of those with a shallow or localised carrier.", "With two or more holes, this defect may have a lower structure than the search found, since the atoms around it can then bond or move in more ways than were tried. So the values that this is likeliest to change aren't given, and the others are for the structures that were found.", "The remaining notes are on the crystal's structure and ground state.", "The crystal lies 22 meV per atom above another structure of this formula, one from the Materials Project in space group P1."]}, "run_times": {"this_property": ["Our DFT code, r²SCAN single point (20 atoms, 32 k-points): 9 s on 4 vCPUs (Intel Xeon).", "Our DFT code, HSE06 single point with band energies (20 atoms, 3×3×3 k-mesh, bands at 1 k-point): 35 s on 16 vCPUs (AMD EPYC).", "Our DFT code, r²SCAN single point with band energies (20 atoms, 54 k-points, bands at 4 k-points): 16 s on 4 vCPUs (Intel Xeon).", "Our DFT code, r²SCAN DFPT Γ-point phonons, permittivity and Born charges with their ground state (20 atoms, 32 k-points, further k-points of its own for the field's response): 34 s on 16 vCPUs (AMD EPYC).", "pydefect, finite-size charge corrections, 23 runs: 2 s each on 4 vCPUs (Intel Xeon), summing to 46 s.", "Our DFT code, r²SCAN single point, 6 runs (60 atoms, 1 k-point): from 33 s (charged cell) to 65 s (spin-polarised) on 4 vCPUs (Intel Xeon), summing to 4.7 min.", "Its runs, timed or not, include those on the perfect crystal, and any on an element, but not those behind its hull of competing phases."]}}